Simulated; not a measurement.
{"formula": "C20H18Cl4N8Pd2", "space_group": "P-1", "property": "effective masses", "method": {"name": "r²SCAN+rVV10 without spin–orbit coupling or phonons, as the bare bands' conductivity masses, averaged over each edge's carriers at 300 K", "program": "The DFT code and BoltzTraP2 26.3.1"}, "notes": ["A carrier's mass is the harmonic mean over directions.", "The distance to the next band is the least at one k-point, among the states within 0.1 eV of the edge.", "A density-of-states mass gives the effective density of states at 300 K, and can lie under the conductivity mass where a band isn't parabolic.", "Values are capped at 50 mₑ. A heavier mass is only rough, and the interpolation's noise can make it far too light.", "Coordinates of k are in the reciprocal axes of the conventional cell.", "The remaining notes are on the crystal's structure and ground state.", "In a crystal of molecules, the gap in r²SCAN+rVV10 was typically 35 to 45% narrower than by G₀W₀ in our tests."], "values": {"electron_mass_mₑ": 13, "electron_masses_by_direction_mₑ": {"at 3° from b": 5.6, "at 19° from a": 22, "at 18° from the normal to the ab plane": "over 50"}, "electron_density_of_states_mass_mₑ": 10, "effective_density_of_conduction_states_at_300_K_per_cm3": 8e+20, "conduction_bottom_at": "zone-boundary point k = (0, 0.5, −0.5)", "distance_to_the_next_conduction_band_eV": 0.0, "hole_mass_mₑ": 14, "hole_masses_by_direction_mₑ": {"at 3° from [110]": 5.5, "at 4° from [101]": 38, "at 10° from [1−1−1]": "over 50"}, "hole_density_of_states_mass_mₑ": 10, "effective_density_of_valence_states_at_300_K_per_cm3": 8.1e+20, "valence_top_at": "zone-boundary point k = (0, 0, 0.5)", "distance_to_the_next_valence_band_eV": 0.04}, "structure": {"cell": {"a": 7.392, "b": 8.209, "c": 10.216, "alpha": 97.99, "beta": 106.08, "gamma": 100.43}, "sites": [["Pd", "2i", 0.141, 0.0254, 0.2227], ["C", "2i", 0.1627, 0.6093, 0.7014], ["C", "2i", 0.1582, 0.4311, 0.2565], ["C", "2i", 0.2048, 0.8823, 0.7006], ["C", "2i", 0.2439, 0.4366, 0.0356], ["C", "2i", 0.2875, 0.744, 0.6828], ["C", "2i", 0.2905, 0.1776, 0.0057], ["C", "2i", 0.3065, 0.3261, 0.9536], ["C", "2i", 0.3339, 0.4625, 0.3848], ["C", "2i", 0.3431, 0.3704, 0.4902], ["C", "2i", 0.4908, 0.5924, 0.3958], ["N", "2i", 0.0155, 0.6681, 0.7301], ["N", "2i", 0.0392, 0.8353, 0.7284], ["N", "2i", 0.1936, 0.3548, 0.131], ["N", "2i", 0.2243, 0.1967, 0.1145], ["H", "2i", 0.1276, 0.5535, 0.2395], ["H", "2i", 0.1614, 0.4768, 0.6949], ["H", "2i", 0.223, 0.2693, 0.4852], ["H", "2i", 0.2348, 0.5668, 0.0374], ["H", "2i", 0.2542, 0.0114, 0.6937], ["H", "2i", 0.3231, 0.0593, 0.9719], ["H", "2i", 0.355, 0.348, 0.8663], ["H", "2i", 0.4201, 0.7441, 0.6585], ["H", "2i", 0.4812, 0.6685, 0.3164], ["Cl", "2i", 0.0582, 0.8367, 0.3542], ["Cl", "2i", 0.3298, 0.8615, 0.152]], "relaxed_in": "r²SCAN+rVV10", "starting_structure": "a measured one from the Crystallography Open Database"}, "ground_state": {"method": "r²SCAN+rVV10", "program": "dft", "energy_above_hull_meV_per_atom": 300, "magnetic_order": "none"}, "notes_on_the_results": {"notes": ["Electrons, whose edge lies at the zone-boundary point k = (0, 0.5, −0.5): 5.60 mₑ at 3° from b, 22.3 at 19° from a and 78 at 18° from the normal to the ab plane, with a harmonic mean of 12.7. Their density-of-states mass, with all bands and valleys, is 10.1 mₑ. At the edge's own wavevector, the next band lies 0.02 eV higher. Among the states within 0.1 eV of the edge, that vertical distance falls to zero.", "Holes, whose edge lies at the zone-boundary point k = (0, 0, 0.5): 5.55 mₑ at 3° from [110], 38.1 at 4° from [101] and 200 at 10° from [1−1−1], with a harmonic mean of 14.2. Their density-of-states mass, with all bands and valleys, is 10.1 mₑ. At the edge's own wavevector, the next band lies 0.15 eV lower. Among the states within 0.1 eV of the edge, that vertical distance falls to about 0.04 eV.", "The remaining notes are on the crystal's structure and ground state.", "Its volume ends 8% smaller than in the measured structure from which it began. The calculation leaves out thermal and zero-point expansion."], "on_the_method": {"known_error": "We have no test on crystals of molecules or on bands as narrow as its electrons' and holes', whose masses depend strongly on the functional, and whose real carriers often hop as small polarons."}}, "run_times": {"this_property": ["r²SCAN+rVV10 single point with band energies, 4 runs (52 atoms, 18 k-points): from 31 s (bands at 58 k-points) to 48 s (bands at 320 k-points) on 16 vCPUs, summing to 2.6 min.", "BoltzTraP2, band interpolation and Boltzmann transport (52 atoms, 9 bands, 327 irreducible k-points): 4 s on 4 vCPUs (AMD EPYC).", "Together these used 42 vCPU-minutes."]}}